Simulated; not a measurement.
{"formula": "LaVOS2", "space_group": "C2/m", "property": "lattice thermal conductivity", "of": {"temperature_K": 600}, "method": {"name": "the phonons' Boltzmann equation with three-phonon, four-phonon and isotope scattering but none by spins, and wave-like tunnelling between branches, on forces from r²SCAN", "program": "The DFT code, phono3py 4.13 and FourPhonon 1.3, with our own scripts for the force constants", "known_error": "Our test against measurement left out runs that failed such a check."}, "notes": ["The crystal is taken as perfectly ordered, and any mixing of its elements on one kind of site, as in a solid solution, would usually lower the conductivity, and greatly if their masses differ widely.", "The forces are those of the antiferromagnetic state that was calculated, at 0 K. Heat that the spins carry is left out, and so is their scattering of phonons. That scattering would lower the lattice's part, above all where the spins are disordered. In our test at 300 K, MnF₂, MnO and MnTe, and NiO and Fe₂O₃ with a U, came out at 0.7 to 1.4 times their measured conductivities, but Cr₂O₃ at 3.4 times.", "An element's sites are numbered in the order in which the structure lists them.", "Wavevectors q are in the reciprocal axes of the conventional cell.", "The remaining notes are on the crystal's structure and ground state.", "r²SCAN can choose the wrong magnetic order, or give one to a crystal that really has none."], "caution": "Some of these results are doubtful; see the notes after them.", "structure": {"cell": {"a": 11.532, "b": 3.764, "c": 8.115, "beta": 90.5}, "sites": [["La", "4i", 0.2358, 0, 0.7097], ["V", "2a", 0, 0, 0], ["V", "2d", 0, 0.5, 0.5], ["O", "4i", 0.3357, 0, 0.4409], ["S", "4i", 0.041, 0, 0.301], ["S", "4i", 0.3646, 0, 0.035]], "relaxed_in": "r²SCAN", "starting_structure": "a guess, made by putting other elements into another crystal's structure, and relaxing or resizing it with learned potentials"}, "values": {"conductivity_W_per_m_K": null}, "ground_state": {"method": "r²SCAN", "program": "dft", "energy_above_hull_meV_per_atom": 3, "magnetic_order": "antiferromagnetic", "kind_of_order_is_decided_in_this_method": false}, "notes_on_the_results": {"notes": ["The conductivity isn't settled, since the fitted force constants miss the harmonic forces by 6.6%, where the limit is 5%. That is a failure of the fit, which in a magnet or a metal can come of the electrons changing their state as the atoms move.", "The fitted force constants miss the cubic forces by 39.5%, where the limit is 25%. That is a failure of the fit, which in a magnet or a metal can come of the electrons changing their state as the atoms move. The solution itself came to 2.55 W/(m K), as a mean over directions. That and the figures below may be far off, and count as no values. The force constants were fitted to the forces in 70 randomly displaced supercells, without the long-range forces of Born charges, for which the crystal's gap in r²SCAN is too narrow.", "By direction, the solution came to 2.28 W/(m K) along a, 3.36 along b and 2.02 along c.", "The heat capacity is 2.28 MJ/(m³ K). In displacements as large as classical thermal motion's, the cubic forces are 24% of the harmonic ones. The strongest bonds set that figure, which says little of a loosely held atom. Over all the modes, most of which carry little heat, the phonons' widths are on average 3.2% of their frequencies. Four-phonon collisions make 7% of the scattering of those that carry the heat.", "Half of the heat is carried by phonons below 62 cm⁻¹, and nine tenths below 209, in a spectrum that reaches 526. Half is carried by free paths of over 13 nm, in modes that hold 1.0% of the heat capacity. Half is carried by phonons that are faster than 2.7 km/s, and half by those that live longer than 4.3 ps. These medians follow whichever modes still carry the heat, so more scattering can raise them.", "By frequency, in steps of 50 cm⁻¹ from zero, the shares of the heat are 39, 29, 12, 8, 4 and 2%, with 4% above 300. By branch, counted from the lowest at each wavevector, the first 6 carry 17, 25, 25, 3, 4 and 2%, and the other 24 together 25%.", "These are the 8 modes with the largest shares of the heat on this mesh of 910 wavevectors, each with its number of equivalent wavevectors, its frequency, speed and lifetime, and their joint share: branch 3 at q = (1/5, 0, 0), ×2, 34 cm⁻¹, 5.8 km/s, 26 ps, 3.3%; branch 3 at q = (0, 1/13, 0), ×2, 39 cm⁻¹, 5.7 km/s, 18 ps, 2.8%; branch 3 at q = (0, 0, 1/7), ×2, 35 cm⁻¹, 5.6 km/s, 21 ps, 2.6%; branch 2 at q = (0, 0, 1/7), ×2, 19 cm⁻¹, 3.2 km/s, 50 ps, 2.0%; branch 3 at q = (1/5, 1/13, 0), ×4, 50 cm⁻¹, 5.3 km/s, 8.5 ps, 1.8%; branch 3 at q = (1/5, 0, −1/7), ×2, 48 cm⁻¹, 5.4 km/s, 18 ps, 1.8%; branch 2 at q = (1/5, 0, 0), ×2, 19 cm⁻¹, 3.2 km/s, 44 ps, 1.7%; branch 3 at q = (0, 1/13, 1/7), ×4, 52 cm⁻¹, 5.4 km/s, 7.9 ps, 1.7%. The modes nearest Γ also stand for the longer waves that the mesh misses, so their shares, and those of the lowest frequencies, depend on the mesh.", "It would be 8% higher without four-phonon scattering, the same with one isotope of each element, and 1% lower by relaxation times, which treat every collision as resisting the flow. Tunnelling between modes gives 10% of it, or 0.26 W/(m K), which is left out of the shares of the heat above. Our own correction for the longest sound waves, which phono3py's mesh samples poorly, gives 11% of the conductivity. In grains of 100 nm, whose walls scatter every phonon, it is 2.05 W/(m K), or 80% as much. That includes 0.26 W/(m K) of tunnelling, which was calculated again with the walls' scattering added to the modes' widths. Of the heat in those grains, tunnelling aside, half is carried below 76 cm⁻¹ and nine tenths below 235, and the lowest three branches carry 58%. With tunnelling, the conductivity within such a grain is 1.72 W/(m K) along a, 2.92 along b and 1.52 along c. Tunnelling isn't calculated again for the mean values without four-phonon scattering and with one isotope of each element, but is held at 0.26 W/(m K).", "By the fitted force constants, the lowest optical mode at Γ is 98 cm⁻¹, moving the atoms mostly along a, with 98% of its kinetic energy on La; and the lowest mode of the waves that double the cell, at q = (0, 0, 1/2), is 57 cm⁻¹, moving the atoms mostly along b, with 69% of its kinetic energy on La and 13% on V (13% on V2). A mode can be low because its atoms are heavy, so these shares needn't show which atom is held most loosely.", "Its harmonic spectrum, by frozen waves, isn't settled, since shifts of the atoms by about 0.003 Å changed the energy or the moments by more than harmonic forces allow. So its stability isn't known, and the same may have spoilt the numbers here.", "The remaining notes are on the crystal's structure and ground state.", "The magnetic order is undecided, since the lowest states are too close to rank with confidence.", "Without a U, the gap in r²SCAN of a compound with moments on an open d shell can be several times too narrow."]}, "run_times": {"this_property": ["Drawing of randomly displaced supercells: 2 s on 4 vCPUs (AMD EPYC).", "r²SCAN single point, 74 runs (spin-polarised): from 2.2 min (60 atoms, 18 k-points) to 31 min (100 atoms, 30 k-points) on 16 vCPUs (AMD EPYC), summing to 9.7 h.", "phono3py and FourPhonon, phonon Boltzmann transport with three-phonon scattering and randomly sampled four-phonon processes, after a fit of force constants to given forces (10 atoms, 910 three-phonon q-points): 5.7 min on 16 vCPUs (AMD EPYC).", "Together these used 157 vCPU-hours."]}}